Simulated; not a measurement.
{"formula": "Ba2Pt4Zn3Sn", "space_group": "P-4m2", "property": "Bader charges", "method": {"name": "r²SCAN, with Bader's analysis of the density", "program": "our DFT code", "known_error": "In our tests on over 100 crystals, our DFT code's and VASP's mean charges of an element differed by 0.01 e in the median, and by about 0.3 e at most, in perchlorates, where our DFT code's match a calculation with all the electrons."}, "notes": ["Sites are numbered by element in the order of the structure's list, and are given only where an element's atoms differ by 0.05 e or more.", "A Bader charge is not an oxidation state: in a salt it's usually smaller, and in an alloy it also counts how the atoms share the space.", "Our own script averages the atoms' charges, and gives any maximum of the density on a bond between two like atoms of a non-metal or metalloid to those atoms.", "Electrons between the atoms, as in an electride, count as an atom's unless the density has a maximum there.", "The values leave out spin–orbit coupling."], "values": {"mean_charges_e": {"Ba": 1.32, "Pt": -1.08, "Zn": 0.37, "Sn": 0.57}, "charges_of_unlike_sites_e": {"Pt1": -0.85, "Pt2": -0.85, "Pt3": -1.31}, "mean_basin_volumes_Å3": {"Ba": 24.2, "Pt": 25.8, "Zn": 14.4, "Sn": 20.3}}, "structure": {"cell": {"a": 4.489, "c": 10.684}, "sites": [["Ba", "2g", 0, 0.5, 0.2353], ["Pt", "1a", 0, 0, 0], ["Pt", "1b", 0.5, 0.5, 0], ["Pt", "2g", 0, 0.5, 0.6335], ["Zn", "1c", 0.5, 0.5, 0.5], ["Zn", "2g", 0, 0.5, 0.8789], ["Sn", "1d", 0, 0, 0.5]], "relaxed_in": "r²SCAN", "starting_structure": "a calculated one from the Alexandria database"}, "ground_state": {"method": "r²SCAN", "program": "our DFT code", "energy_above_hull_meV_per_atom": 75, "magnetic_order": "none"}, "run_times": {"this_property": ["Our DFT code, r²SCAN single point with Bader charges (10 atoms, 384 k-points): 48 s on 4 vCPUs (Intel Xeon)."]}}